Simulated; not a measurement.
{"formula": "Sr3Co2TaO9", "space_group": "C2", "property": "band gap", "method": {"name": "HSE06, without phonons or spin–orbit coupling, but for the values that name the coupling", "program": "dft", "known_error": "In our tests on 44 magnetic insulators of 3d metals, HSE06 missed the measured gap, mostly an edge of absorption, by 0.7 eV on average, and was usually too wide."}, "notes": ["Whether the gap is direct is judged in the zone of the magnetic cell, which is twice as large as the crystal's primitive cell and folds its bands.", "HSE06 can hold up moments and open a false gap in a compound that is really a metal, as many with one d electron or a mixed valence are.", "That is with the moments along c, and is only an estimate, since a magnet's band edges may be other states in the two methods.", "The remaining notes are on the crystal's structure and ground state.", "r²SCAN+U can choose the wrong magnetic order, or give one to a crystal that really has none.", "With a U, an order of the d orbitals can distort a crystal far more than it really does."], "values": {"band_gap_eV": 1.24, "gap_type": "indirect", "least_direct_gap_eV": 1.28, "band_gap_with_spin_orbit_eV": 1.18, "sizes_of_the_largest_moments_within_atomic_spheres_μB": {"Co": 2.73, "O": 0.22}}, "structure": {"cell": {"a": 9.61, "b": 5.558, "c": 6.805, "beta": 90.55}, "sites": [["Sr", "2a", 0, 0, 0], ["Sr", "4c", 0.1655, 0.5024, 0.3239], ["Co", "4c", 0.1665, 0.5038, 0.8384], ["Ta", "2b", 0, 0.0072, 0.5], ["O", "2a", 0, 0.4853, 0], ["O", "4c", 0.082, 0.7702, 0.6728], ["O", "4c", 0.0845, 0.2717, 0.6658], ["O", "4c", 0.1673, 0.0115, 0.3359], ["O", "4c", 0.2496, 0.2043, 0.9936]], "relaxed_in": "r²SCAN+U (U = 2.3 eV on Co)", "starting_structure": "a calculated one from the Alexandria database"}, "ground_state": {"method": "r²SCAN+U", "program": "dft", "energy_above_hull_meV_per_atom": 34, "band_gap_eV": 0.47, "band_gap_with_spin_orbit_eV": 0.41, "magnetic_order": "antiferromagnetic"}, "notes_on_the_results": {"notes": ["The gap with spin–orbit coupling is HSE06's, less the 0.06 eV that the coupling takes from the gap in r²SCAN+U on this structure.", "The remaining notes are on the crystal's structure and ground state.", "The crystal's relaxation began in space group P-3m1 with 15 atoms in the primitive cell, and didn't keep that symmetry."]}, "run_times": {"this_property": ["HSE06 single point with band energies (30 atoms, 18 k-points, bands at 10 k-points, spin-polarised): 2.3 min on 16 vCPUs (AMD EPYC)."]}}